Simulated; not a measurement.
{"formula": "Sc4MnGa3", "space_group": "R-3m", "property": "plasma frequency and Fermi velocity", "method": {"name": "r²SCAN", "program": "The DFT code and BoltzTraP2 26.3.1", "known_error": "In our tests on 28 metals, its plasma frequencies missed the measured ones by 13% in the median and were mostly too high, most of all in the magnets Fe and FeSn, at 1.7 and 2.6 times the measured."}, "notes": ["BoltzTraP2 interpolated the bands from 396 irreducible k-points. The sums over the Fermi surface are at 300 K, without spin–orbit coupling. The plasma frequency is Drude's, unscreened. All electrons are taken to have one mean free path λ, which isn't calculated. Correlations that make electrons heavier are left out.", "These are the figures of the magnetic order that is given, and can change much with that order.", "The remaining notes are on the crystal's structure and ground state.", "r²SCAN can give a metal moments that are too large, or that the real one lacks, and can choose the wrong order."], "structure": {"cell": {"a": 4.728, "c": 23.409}, "sites": [["Sc", "6c", 0, 0, 0.1273], ["Sc", "6c", 0, 0, 0.3775], ["Mn", "3a", 0, 0, 0], ["Ga", "3b", 0, 0, 0.5], ["Ga", "6c", 0, 0, 0.2565]], "relaxed_in": "r²SCAN", "starting_structure": "a calculated one from the Alexandria database"}, "values": {"plasma_frequency_eV": 3.71, "rms_fermi_velocity_1e5_m_per_s": 3.83, "resistivity_times_mean_free_path_1e-16_ohm_m2": 16.2, "lowest_plasma_frequency_eV": 3.64, "highest_plasma_frequency_eV": 3.74, "resistivity_times_mean_free_path_along_best_axis_1e-16_ohm_m2": 15.7, "resistivity_times_mean_free_path_along_worst_axis_1e-16_ohm_m2": 17.2, "spin_polarisation_of_current_percent": 60}, "ground_state": {"method": "r²SCAN", "program": "dft", "energy_above_hull_meV_per_atom": 78, "magnetic_order": "ferromagnetic"}, "notes_on_the_results": {"notes": ["The plasma frequency is 3.74 eV in the ab plane and 3.64 along c, with a root mean square of 3.71.", "The resistivity times λ is 15.7 × 10⁻¹⁶ Ω m² in the ab plane and 17.2 along c, with a harmonic mean of 16.2.", "The mean plasma frequency is 3.31 eV for the majority spin and 1.66 eV for the minority spin, which add in squares. In these sums the two spins have 0.24 and 0.44 states per eV and atom, with root-mean-square velocities of 5.75 and 2.14 × 10⁵ m/s. With one relaxation time, the current's spin polarisation is 60%, in favour of the majority spin."]}, "run_times": {"this_property": ["r²SCAN single point with band energies, 5 runs (8 atoms, 784 k-points, spin-polarised): from 14 s (bands at 58 k-points) to 28 s (bands at 320 k-points) on 16 vCPUs (AMD EPYC), summing to 1.8 min.", "BoltzTraP2, band interpolation and Boltzmann transport, 3 runs (8 atoms, 11 bands): from 8 s (396 irreducible k-points) to 10 s (144 irreducible k-points) on 4 vCPUs (AMD EPYC), summing to 28 s.", "Together these used 30 vCPU-minutes."]}}